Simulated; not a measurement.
{"reaction": "[Fe(H₂O)₆]²⁺ + C₅H₇O₂⁻ ⇌ [Fe(C₅H₇O₂)(H₂O)₄]⁺ + 2 H₂O", "what": "Binding of C₅H₇O₂⁻, to give Fe(II) with 1 × acetylacetonate, at a net charge of +1", "ligand": {"name": "acetylacetonate", "as_a_neutral_molecule": "C₅H₈O₂", "SMILES_without_its_movable_protons,_and_with_its_donors_numbered": "CC(=[O:1])[CH-:3]C(C)=[O:2]"}, "about": "An equilibrium in water at 25 °C and infinite dilution, of the sort that decides what wet etches, cleans and polishes dissolve and keep in solution. A complex here has one central atom, and is given in its lowest form found, with whatever number of bound waters that has. Ions and ligands are crossed to fill series, so many of these species would really precipitate, polymerise or react further, or form too slowly to be seen, and none of that is considered.", "series": ["Binding of C₅H₇O₂⁻, to give M(II) with 1 × acetylacetonate, at a net charge of +1", "Binding of L, with a charge of −1, to give Fe(II) with 1 × L, at a net charge of +1", "Binding of C₅H₇O₂⁻, to give Fe(II) with n × acetylacetonate, at a net charge of +2 − n"], "method": {"solvent": "There are two models of the water, both inside a continuum. The fuller one gives each solute 12 explicit outer waters, beyond any that are bound to its centre. The other has no outer waters. The continuum has no hydrogen bonds, and hydrates small or highly charged ions too weakly, so without outer waters a reaction that neutralises charge is often too favourable by many powers of ten.", "structures": "The learned potential OrbMol-v2, with a cheap continuum and corrections from DFT, searched the number of bound waters, the donors, the protons' places, the shape and the conformation. The lowest forms were then relaxed in B3LYP-D4 by PySCF, in C-PCM water with SMD's radii, with def2-SVP on H to F, def2-TZVP on heavier atoms (less the main groups' f functions), and diffuse functions on N, chalcogens and halogens. They were ranked by their free energy in ωB97M-V, the main method, less 8 kJ/mol for each bound water, which is our estimate of its gain from outer waters. The lowest was given outer waters, as were any close second and any likely form with one or two more bound waters, which may last only among outer ones. The lowest of those was then taken, by that method and the potential's vibrations, or by DFT's own where those were in doubt. It's used in every method. The model with no outer waters uses the form from which that cluster was begun, which needn't be its own lowest. Except under its clusters, a species is described below as it is with no outer waters.", "outer_waters": "The learned potential searched about 250 arrangements of the outer waters on that form, and B3LYP-D4 relaxed the whole of the likeliest cluster in which the solute keeps its protons and ligands. Its vibrations are from one-sided differences of DFT's forces, less the potential's estimate of their anharmonic error. A solute X has the chemical potential of X(H₂O)₁₂, less that of (H₂O)₁₂ at a twelfth of the liquid's concentration. One minimum so stands for the liquid's many arrangements. Bound waters may come off as it relaxes, which leaves more than 12 outer ones, and those further ones are subtracted at water's own chemical potential. The solute's conformation isn't searched again among the waters, so it may keep an inner hydrogen bond that they would really open. A free ligand, or an ion with only water's ligands, usually has the mean of two or three independent searches. Any CCSD(T) value with outer waters is ωB97M-V's, plus what CCSD(T) changes in the reaction without them, in which each proton is for this counted as H₃O⁺ less H₂O. There is none if a species has another form among the waters.", "free_energies": "All methods share the terms for nuclear motion: a rigid rotor with B3LYP-D4's unscaled harmonic vibrations, from differences of its forces, with Grimme's free-rotor entropy for modes under about 100 cm⁻¹. Small imaginary wavenumbers, which waters' nearly free turns often give, count as real. The terms include the spin's multiplicity and the symmetry number, which for a complex and its clusters is that of its donors on the nearest ideal polyhedron, halved if it's chiral and its ligand isn't. A linear complex has the whole molecule's, if that is larger. Other forms, conformers and orbital degeneracy aren't counted. Solutes are at 1 mol/L, and water is the pure liquid.", "energies": "Final energies are single points by PySCF, in the def2-TZVPD basis with density fitting, in SMD's continuum of water at 25 °C, with SMD18's radii for Br and I and at least 2 Å for each metal. Elements past Kr have def2's scalar-relativistic core potentials, and there is no other relativity, no spin–orbit coupling and no counterpoise correction. The second continuum is C-PCM, with 1.2 times the van der Waals radii (1.32 Å for H, and at least 2.4 Å for metals) and no surface tensions. The values in a vacuum are on the same structures. There most ions with two or more negative charges don't bind their last electrons, which only the basis holds in. Open shells are unrestricted. Several fillings of the centre's open shell were tried where its levels lie close.", "water": "With outer waters, a water molecule's chemical potential is the step from (H₂O)₁₂ to (H₂O)₁₃, by the means of about 16 searches of each. Without them, it's that of one molecule in the continuum, at 55.34 mol/L.", "properties": "Charges, spins and Wiberg's bond orders are of ωB97M-V's orbitals in SMD, in intrinsic atomic orbitals that are built on the free atoms' Hartree–Fock orbitals. The frontier levels are that calculation's too, where the lowest empty one is often a diffuse state, and the dipole is about the centre of mass.", "tests": "Of 464 species that were searched again with twice the starts, 13 came out over 14 kJ/mol lower with outer waters, which is 2.5 powers of ten in a constant, and 13 as much higher. The largest fall was 25 kJ/mol. Of 925 searches of outer waters on ions that had several, 1 ended over 25 kJ/mol above their middle one, or the lower of two. Such a stray is left out, but wouldn't be noticed in a complex with a ligand, which nearly always has only one. In 189 reactions with no outer waters, ωB97M-V/def2-QZVPPD was 2.9 kJ/mol from the main method on average (4.2% of their free energies' mean size). In 189 reactions with no outer waters, ωB97M-V by Psi4 was 0.9 kJ/mol from the main method on average (1.3% of their free energies' mean size).", "runs": "The runs below include those on rival forms, whose warnings needn't apply to the forms that are used."}, "results": [{"model": "with 12 outer waters", "equation": "[Fe(H₂O)₆]²⁺ + C₅H₇O₂⁻ ⇌ [Fe(C₅H₇O₂)(H₂O)₄]⁺ + 2 H₂O", "known_error": "Against 553 binding constants that were measured, or follow from measured constants, ωB97M-V's values with 12 outer waters were 2.5 powers of ten off on average (50% of their mean size), with a mean error of +1.8. The other methods' average misses were: PBE0-D3(BJ) 3.3, r²SCAN-D4 2.9, CCSD(T) 2.5 (on 131). Between like-charged cases that differ only in the ion or the ligand, the 2741 changes were off by 67% of their measured mean size, and 92% of the 1754 of a power of ten or more had the right sign. Within one oxidation state, the 2708 changes were off by 67% of their measured mean size, and 92% of the 1736 of a power of ten or more had the right sign. The check of ωB97M-V, whose marks were 2 powers of ten, 50% and 85%, was missed. For the 172 with a ligand that we class, like this one, as binding by two donors, the mean error was +2.3, with a standard deviation of 1.8. For the 137 with this case's charges, the mean error was +1.3, with a standard deviation of 2.0. For the 8 with this ion, the mean error was +4.6, with a standard deviation of 3.8. For the 27 with this ligand, the mean error was +2.8, with a standard deviation of 1.5.", "scatter": "Independent searches of one solute's outer waters scatter by about 6 kJ/mol, which here is a standard deviation of about 1.3 in the value.", "log₁₀ K of binding": {"ωB97M-V": 9.5, "PBE0-D3(BJ)": 10.4, "r²SCAN-D4": 11.8}, "agreement": "The 3 methods agree in sign, and span 2.3, or 24% of ωB97M-V's value. They share the structures and the model of the water, whose errors aren't in that spread."}, {"model": "with no outer waters", "equation": "[Fe(H₂O)₆]²⁺ + C₅H₇O₂⁻ ⇌ [Fe(C₅H₇O₂)(H₂O)₄]⁺ + 2 H₂O", "known_error": "Against 553 binding constants that were measured, or follow from measured constants, ωB97M-V's values with no outer waters were 9.3 powers of ten off on average (185% of their mean size), with a mean error of +9.3. The other methods' average misses were: PBE0-D3(BJ) 10.0, r²SCAN-D4 10.1, LC-ωPBE-D3(BJ) 10.4, CCSD(T) 9.1 (on 188). Between like-charged cases that differ only in the ion or the ligand, the 2741 changes were off by 121% of their measured mean size, and 93% of the 1754 of a power of ten or more had the right sign. Within one oxidation state, the 2708 changes were off by 120% of their measured mean size, and 93% of the 1736 of a power of ten or more had the right sign. The check of ωB97M-V, whose marks were 2 powers of ten, 50% and 85%, was missed. For the 172 with a ligand that we class, like this one, as binding by two donors, the mean error was +9.8, with a standard deviation of 4.6. For the 137 with this case's charges, the mean error was +7.7, with a standard deviation of 4.2. For the 8 with this ion, the mean error was +8.9, with a standard deviation of 8.7. For the 27 with this ligand, the mean error was +10.1, with a standard deviation of 3.0.", "log₁₀ K of binding": {"ωB97M-V": 14.8, "PBE0-D3(BJ)": 15.3, "r²SCAN-D4": 16.9, "LC-ωPBE-D3(BJ)": 15.6}, "agreement": "The 4 methods agree in sign, and span 2.1, or 14% of ωB97M-V's value. They share the structures and the model of the water, whose errors aren't in that spread.", "in_another_continuum": {"ωB97M-V in C-PCM": 19.5}}], "free_energy's_parts_kJ_per_mol": {"ωB97M-V energy in a vacuum": -896.7, "ωB97M-V SMD solvation": 820.5, "B3LYP-D4 nuclear motion, with spin and symmetry": -8.5, "total with no outer waters": -84.7, "ωB97M-V change to the model with outer waters": 30.8, "total with 12 outer waters": -54.0}, "species": [{"species": "[Fe(H₂O)₆]²⁺", "spin": "quintet", "spins_tried": ["quintet"], "ωB97M-V_⟨S²⟩": 6.005, "coordination_number": 6, "shape": "octahedral", "bonds_to_the_centre": [{"donor": "H₂O", "B3LYP-D4_lengths_Å": [2.141, 2.148, 2.154, 2.154, 2.155, 2.157], "ωB97M-V_bond_orders": [0.17, 0.17, 0.16, 0.16, 0.16, 0.16]}], "ωB97M-V_charges_e": {"Fe": 1.45, "H₂O, on average": 0.09}, "ωB97M-V_spin_on_the_centre": 3.8, "most_positive_proton": {"on": "O", "ωB97M-V_charge_e": 0.437, "B3LYP-D4_bond_length_Å": 0.971}, "ωB97M-V_levels_eV": {"highest filled": -8.986, "lowest empty": 0.289}, "ωB97M-V_dipole_D": 6.34, "ωB97M-V_SMD_solvation_energy_kJ_per_mol": -913.9, "B3LYP-D4_zero_point_energy_kJ_per_mol": 380.4, "symmetry_number": 24, "searched": {"relaxations by the learned potential": 264, "constitutions ranked by DFT": 10, "forms that DFT began to relax": 6}, "other_forms": [{"form": "[Fe(H₂O)₅]²⁺", "spin": "quintet", "shape": "trigonal bipyramidal", "donors": {"H₂O": 5}, "free_energy_above_it_with_no_outer_waters_kJ_per_mol": {"ωB97M-V": 20.1, "PBE0-D3(BJ)": 16.0, "r²SCAN-D4": 21.0, "LC-ωPBE-D3(BJ)": 14.2}}], "its_clusters_with_outer_waters": [{"hydrogen_bonds_given_to_the_outer_waters": 12, "hydrogen_bonds_taken_from_them": 2, "ωB97M-V_charge_on_them_e": 0.67, "B3LYP-D4_bonds_to_the_centre_Å": {"H₂O": [2.131, 2.146, 2.166, 2.175, 2.197, 2.209]}, "ωB97M-V_chemical_potential_less_that_with_no_outer_waters_kJ_per_mol": -25.3}, {"hydrogen_bonds_given_to_the_outer_waters": 11, "hydrogen_bonds_taken_from_them": 3, "ωB97M-V_charge_on_them_e": 0.6, "B3LYP-D4_bonds_to_the_centre_Å": {"H₂O": [2.154, 2.155, 2.157, 2.172, 2.178, 2.193]}, "ωB97M-V_chemical_potential_less_that_with_no_outer_waters_kJ_per_mol": -16.6}, {"hydrogen_bonds_given_to_the_outer_waters": 12, "hydrogen_bonds_taken_from_them": 3, "ωB97M-V_charge_on_them_e": 0.61, "B3LYP-D4_bonds_to_the_centre_Å": {"H₂O": [2.089, 2.152, 2.157, 2.18, 2.237, 2.241]}, "ωB97M-V_chemical_potential_less_that_with_no_outer_waters_kJ_per_mol": -15.1}]}, {"species": "C₅H₇O₂⁻", "spin": "singlet", "ωB97M-V_most_negative_donor's_charge_e": -0.73, "ωB97M-V_levels_eV": {"highest filled": -7.917, "lowest empty": 1.159}, "ωB97M-V_dipole_D": 3.38, "ωB97M-V_SMD_solvation_energy_kJ_per_mol": -252.1, "B3LYP-D4_zero_point_energy_kJ_per_mol": 285.4, "symmetry_number": 1, "searched": {"relaxations by the learned potential": 176, "constitutions ranked by DFT": 1, "forms that DFT began to relax": 3}, "its_clusters_with_outer_waters": [{"hydrogen_bonds_given_to_the_outer_waters": 0, "hydrogen_bonds_taken_from_them": 6, "ωB97M-V_charge_on_them_e": -0.41, "ωB97M-V_chemical_potential_less_that_with_no_outer_waters_kJ_per_mol": -14.3}, {"hydrogen_bonds_given_to_the_outer_waters": 0, "hydrogen_bonds_taken_from_them": 5, "ωB97M-V_charge_on_them_e": -0.37, "ωB97M-V_chemical_potential_less_that_with_no_outer_waters_kJ_per_mol": -11.1}, {"hydrogen_bonds_given_to_the_outer_waters": 0, "hydrogen_bonds_taken_from_them": 5, "ωB97M-V_charge_on_them_e": -0.37, "ωB97M-V_chemical_potential_less_that_with_no_outer_waters_kJ_per_mol": -7.1}]}, {"species": "[Fe(C₅H₇O₂)(H₂O)₄]⁺", "spin": "quintet", "spins_tried": ["quintet"], "ωB97M-V_⟨S²⟩": 6.009, "coordination_number": 6, "shape": "octahedral", "opposite_each_other": ["H₂O and H₂O", "H₂O and carbonyl O of C₅H₇O₂", "H₂O and carbonyl O of C₅H₇O₂"], "bonds_to_the_centre": [{"donor": "carbonyl O of C₅H₇O₂", "B3LYP-D4_lengths_Å": [2.035, 2.04], "ωB97M-V_bond_orders": [0.23, 0.23]}, {"donor": "H₂O", "B3LYP-D4_lengths_Å": [2.182, 2.193, 2.204, 2.205], "ωB97M-V_bond_orders": [0.14, 0.14, 0.14, 0.14]}], "ωB97M-V_charges_e": {"Fe": 1.42, "C₅H₇O₂": -0.74, "H₂O, on average": 0.08}, "ωB97M-V_spin_on_the_centre": 3.77, "most_positive_proton": {"on": "O", "ωB97M-V_charge_e": 0.432, "B3LYP-D4_bond_length_Å": 0.971}, "ωB97M-V_levels_eV": {"highest filled": -8.371, "lowest empty": 0.506}, "ωB97M-V_dipole_D": 6.39, "ωB97M-V_SMD_solvation_energy_kJ_per_mol": -283.9, "B3LYP-D4_zero_point_energy_kJ_per_mol": 545.1, "symmetry_number": 2, "searched": {"relaxations by the learned potential": 660, "constitutions ranked by DFT": 58, "forms that DFT began to relax": 11}, "other_forms": [{"form": "[Fe(C₅H₇O₂)(H₂O)₃]⁺", "spin": "quintet", "shape": "trigonal bipyramidal", "donors": {"carbonyl O of C₅H₇O₂": 2, "H₂O": 3}, "free_energy_above_it_with_no_outer_waters_kJ_per_mol": {"ωB97M-V": 14.2, "PBE0-D3(BJ)": 10.2, "r²SCAN-D4": 16.4, "LC-ωPBE-D3(BJ)": 8.6}}], "B3LYP-D4_harmonic_wavenumbers_cm⁻¹": "36 44 66 74 83 84 86 98 113 114 117 126 133 157 163 171 173 201 213 233 254 280 282 311 351 354 364 368 415 425 478 507 517 520 556 573 665 675 808 954 954 1025 1026 1036 1037 1215 1291 1355 1360 1375 1424 1424 1431 1439 1551 1575 1578 1581 1581 1592 3031 3032 3106 3106 3152 3153 3216 3754 3755 3756 3757 3829 3830 3832 3833", "B3LYP-D4_atoms_Å": "Fe 0.000 0.000 0.000; C 2.070 -0.387 3.824; C 1.062 0.113 2.821; O 1.146 -0.382 1.643; C 0.107 1.071 3.214; C -0.890 1.616 2.382; C -1.845 2.640 2.941; O -1.056 1.304 1.152; H 3.088 -0.187 3.449; H 1.972 -1.480 3.923; H 1.949 0.079 4.810; H 0.142 1.418 4.246; H -1.652 2.863 3.998; H -2.879 2.272 2.829; H -1.768 3.569 2.353; O -1.361 -1.704 0.324; O -1.258 0.429 -1.731; O 1.346 1.532 -0.837; O 1.167 -1.400 -1.220; H -2.258 -1.463 0.602; H -1.053 -2.344 0.986; H -0.808 0.826 -2.494; H -1.765 -0.316 -2.091; H 1.027 2.444 -0.742; H 2.241 1.537 -0.462; H 2.118 -1.217 -1.280; H 1.100 -2.335 -0.968", "its_clusters_with_outer_waters": [{"hydrogen_bonds_given_to_the_outer_waters": 8, "hydrogen_bonds_taken_from_them": 5, "ωB97M-V_charge_on_them_e": 0.26, "B3LYP-D4_bonds_to_the_centre_Å": {"carbonyl O of C₅H₇O₂": [2.073, 2.088], "H₂O": [2.16, 2.179, 2.183, 2.235]}, "ωB97M-V_chemical_potential_less_that_with_no_outer_waters_kJ_per_mol": -17.1}], "the_first_cluster's_B3LYP-D4_atoms_Å": "Fe 0.000 0.000 0.000; C 1.378 -0.779 4.104; C 0.581 -0.157 2.988; O 0.799 -0.616 1.811; C -0.347 0.858 3.288; C -1.199 1.507 2.377; C -2.168 2.542 2.881; O -1.224 1.273 1.114; H 2.452 -0.721 3.866; H 1.120 -1.849 4.180; H 1.190 -0.296 5.071; H -0.429 1.154 4.333; H -2.092 2.694 3.965; H -3.194 2.232 2.627; H -1.983 3.497 2.364; O -1.386 -1.749 0.111; O -1.086 0.713 -1.749; O 1.508 1.577 -0.043; O 1.244 -1.050 -1.420; H -2.020 -1.666 0.869; H -0.924 -2.614 0.228; H -0.502 0.811 -2.530; H -1.821 0.112 -2.006; H 1.370 2.282 -0.720; H 2.443 1.275 -0.152; H 2.151 -1.287 -1.100; H 0.894 -1.891 -1.804; O 2.172 -2.901 1.498; H 2.525 -3.212 2.346; H 1.708 -2.041 1.692; O 3.681 -1.985 -0.589; H 3.276 -2.406 0.206; H 3.680 -2.677 -1.293; O 0.591 -3.532 -2.301; H -0.114 -3.762 -2.924; H 0.316 -3.887 -1.420; O 3.334 -3.910 -2.534; H 3.640 -3.660 -3.419; H 2.352 -3.837 -2.571; O 0.051 -4.072 0.296; H -0.283 -4.872 0.727; H 0.853 -3.785 0.804; O 4.098 0.717 -0.282; H 4.044 -0.250 -0.463; H 4.535 1.096 -1.059; O -3.260 -1.285 2.037; H -3.642 -0.563 1.481; H -3.954 -1.958 2.093; O -3.133 -1.074 -1.848; H -3.413 -1.690 -2.541; H -2.554 -1.579 -1.228; O -3.857 0.752 0.254; H -2.945 1.062 0.437; H -3.772 0.212 -0.556; O 1.102 0.895 -3.426; H 1.348 0.154 -2.826; H 1.123 0.531 -4.324; O 0.893 3.406 -2.000; H -0.007 3.487 -1.607; H 0.842 2.681 -2.652; O -1.432 3.621 -0.494; H -2.276 3.574 -0.966; H -1.409 2.803 0.049"}], "run_times": ["a search by a learned potential (OrbMol-v2, with a cheap continuum), with single points by B3LYP-D4 in C-PCM water in PySCF, 3 runs (3 to 22 atoms): 18 to 228 s each on 8 vCPUs (AMD EPYC).", "relaxation of the likeliest forms by B3LYP-D4 in C-PCM water, in PySCF, 2 runs (19 to 22 atoms): 346 to 1,075 s each on 8 vCPUs (AMD EPYC).", "a search by a learned potential (OrbMol-v2, with a cheap continuum), with single points and forces by B3LYP-D4 in C-PCM water in PySCF (22 atoms): 222 s on 8 vCPUs (AMD EPYC).", "relaxation of the likeliest forms by B3LYP-D4 in C-PCM water, in PySCF, 2 runs (3 to 14 atoms): 17 to 129 s each on 4 vCPUs (AMD EPYC).", "vibrations by B3LYP-D4 in C-PCM water, in PySCF, 2 runs (3 to 14 atoms): 5 to 218 s each on 4 vCPUs (AMD EPYC).", "def2-TZVPD single points in PySCF, in four functionals in SMD water, and in ωB97M-V also in C-PCM and a vacuum, 12 runs (3 to 27 atoms): 11 to 1,672 s each on 4 vCPUs (AMD EPYC, Intel Xeon).", "vibrations by B3LYP-D4 in C-PCM water, in PySCF, 5 runs (16 to 27 atoms): 232 to 1,710 s each on 16 vCPUs (AMD EPYC, Intel Xeon).", "a search of outer waters by a learned potential (OrbMol-v2, with a cheap continuum), 7 runs (50 to 63 atoms): 600 to 1,347 s each on 32 vCPUs (AMD EPYC, Intel Xeon).", "relaxation with outer waters by B3LYP-D4 in C-PCM water, in PySCF, 6 runs (50 to 55 atoms): 524 to 2,263 s each on 16 vCPUs (AMD EPYC, Intel Xeon).", "vibrations with outer waters by B3LYP-D4 in C-PCM water, in PySCF, 20 runs (50 to 63 atoms): 952 to 3,619 s each on 32 vCPUs (AMD EPYC, Intel Xeon).", "def2-TZVPD single points in PySCF, in three functionals in SMD water, 6 runs (50 to 55 atoms): 1,127 to 1,349 s each on 16 vCPUs (AMD EPYC, Intel Xeon).", "a search by a learned potential (OrbMol-v2, with a cheap continuum), with single points by B3LYP-D4 in C-PCM water in PySCF (30 atoms): 526 s on 16 vCPUs (AMD EPYC).", "relaxation of the likeliest forms by B3LYP-D4 in C-PCM water, in PySCF, 2 runs (27 to 30 atoms): 883 to 2,440 s each on 16 vCPUs (AMD EPYC).", "a search by a learned potential (OrbMol-v2, with a cheap continuum), with single points and forces by B3LYP-D4 in C-PCM water in PySCF, 2 runs (30 atoms): 1,046 to 1,091 s each on 16 vCPUs (AMD EPYC).", "def2-TZVPD single points in PySCF, in four functionals in SMD water, and in ωB97M-V also in C-PCM and a vacuum, 2 runs (30 atoms): 1,096 to 1,259 s each on 8 vCPUs (AMD EPYC).", "relaxation with outer waters by B3LYP-D4 in C-PCM water, in PySCF (63 atoms): 1,273 s on 32 vCPUs (AMD EPYC).", "def2-TZVPD single points in PySCF, in three functionals in SMD water (63 atoms): 1,680 s on 32 vCPUs (Intel Xeon)."]}